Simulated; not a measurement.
{"formula": "CaZrSi2O7", "space_group": "C2", "property": "point defect", "of": {"defect": "F on O's site", "site": ["O", "4c", 0.1247, 0.7929, 0.2802]}, "method": {"name": "r²SCAN supercell at one k-point, searched from several starting structures in PBEsol, corrected for its size, and set against HSE06's band edges", "program": "VASP 6.6.1, with our DFT code for the band edges and the permittivity, and pydefect 0.10.1 for the correction", "known_error": "Twenty donors' levels were 0.15 eV from measured ones on average, but the seven deeper than 0.1 eV were 0.4 off and the worst 1.4; formation energies were 0.5 eV off for Schottky and Frenkel pairs, nearly all in halides, and a like calculation of neutral oxygen vacancies was 0.8 eV off."}, "notes": ["The remaining notes are on the crystal's structure and ground state.", "The gap in r²SCAN is typically 20 to 30% too narrow, by our tests."], "caution": "Some of these results are doubtful; see the notes after them.", "values": {"host_band_gap_eV": 6.59, "stable_charges": [1], "further_charges_may_be_stable": true, "transition_levels": [], "formation_energy_with_fermi_level_at_valence_band_top_eV": {"+1": -3.1}, "formation_energy_with_fermi_level_in_mid_gap_eV": 0.2, "growth_for_these_energies": {"favours_the_defect": "most", "chemical_potentials_from_elements_at_0_K_eV": {"F": -4.97, "O": -4.53}, "in_equilibrium_with": ["the phases into which the crystal would decompose, in its place", "elemental Si", "solid CaSiO₃ from the Materials Project", "solid CaF₂ from the Materials Project", "solid SiO₂ from the Materials Project"]}}, "structure": {"cell": {"a": 6.855, "b": 8.675, "c": 4.69, "beta": 101.52}, "sites": [["Ca", "2a", 0, 0, 0], ["Zr", "2a", 0, 0.6084, 0], ["Si", "4c", 0.2132, 0.2858, 0.4186], ["O", "2b", 0, 0.2338, 0.5], ["O", "4c", 0.1247, 0.7929, 0.2802], ["O", "4c", 0.1909, 0.4469, 0.2366], ["O", "4c", 0.235, 0.6464, 0.7872]], "relaxed_in": "r²SCAN", "starting_structure": "a measured one from the Crystallography Open Database"}, "ground_state": {"method": "r²SCAN", "program": "our DFT code", "energy_above_hull_meV_per_atom": 9, "magnetic_order": "none"}, "notes_on_the_results": {"notes": ["Charges from +1 to −1 were calculated, in a supercell of 88 atoms whose images lie 10.5 Å apart. There, at one mean-value k-point, away from Γ, VASP relaxed 13 defect structures with PBEsol, and then, with r²SCAN, the best at each charge that the defect held. A relaxation stops, often at its first step in the second functional, once it is predicted to gain under 4 meV more in the first or 8 meV in the second, and that gain is counted. One that runs out of steps may have up to 50 meV left. The size correction (after Kumagai and Oba) uses a static permittivity of 8.8 to 15.3 by axis. Of three sites it is on the one that is lowest at a charge of +1, by 0.04 and 0.71 eV in PBEsol. Its other charges were started only there, and on another site its levels may differ. Of the four sites that O has, only three were calculated.", "Aligned by the mean electrostatic potential, HSE06's valence-band top lies 0.82 eV below r²SCAN's, and its conduction-band bottom 0.42 eV above r²SCAN's, whose gap is 5.36 eV with the supercell's settings. Unless it is said below, a deep level stays put while those edges move, so its depth changes by that edge's shift.", "At a charge of +1, it has 1 Si at 1.68 Å, 1 Zr at 2.43 Å and 1 Ca at 2.44 Å, where O had 1 Si at 1.61 Å, 1 Zr at 2.14 Å and 1 Ca at 2.29 Å. At a charge of −1, it has 1 Zr at 2.05 Å and 1 Ca at 2.19 Å, where O had 1 Si at 1.61 Å, 1 Zr at 2.14 Å and 1 Ca at 2.29 Å (of which 1 Si is now 2.93 Å away), and lies 0.3 Å off the site, and one Si atom has moved 1.1 Å away from the defect's site.", "These energies put the crystal 9 meV per atom above its competing phases of other formulas, which is within the functional's error, so it is taken as level with them, which narrows the chemical potentials' range or fixes them.", "The following capture's numbers are only for information, and aren't settled, since the energy of one of its two charges isn't. At a charge of −1 the defect can capture a hole from the valence-band top, which frees 5.40 eV. The atoms then move, by 6.5 amu^½ Å in mass-weighted distance, and give 1.67 eV to phonons, so the emission peaks at 3.73 eV. Of that relaxation, 0.37 eV is the correction for the cell's size, mostly for the ions' polarisation beyond it. The motion and its forces are only those within the cell. By the forces that set off that motion, the phonons' mean energy is 70 meV, and so the Huang–Rhys factor is 24. That makes the band 0.80 eV wide at half its height in the cold, and 0.86 eV at 300 K. The two states' parabolas cross 2.1 eV up, which is the classical barrier to capture without light. Any error in HSE06's gap passes into these energies. This capture is at the level (0/−1), 5.40 eV above the valence-band top and 1.19 eV below the conduction-band bottom. That isn't among the levels above, since the state at a charge of 0 misses being stable by 0.18 eV where it comes nearest. In that state, with one unpaired electron and 85% of the atoms' spin on one Zr, it has 1 Si at 1.66 Å, 1 Ca at 2.37 Å and 1 Zr at 2.48 Å, where O had 1 Si at 1.61 Å, 1 Zr at 2.14 Å and 1 Ca at 2.29 Å.", "At a charge of −1, but for the move of the conduction-band bottom to HSE06's, electrons are bound hardly more deeply than in the perfect crystal, if at all, and may lie on the host. So that charge isn't counted. Whether a charge more negative than +1 is stable isn't known, since that turns on an energy that this method can't give.", "These numbers aren't settled, and are only for information. With the Fermi level at the valence-band top, the formation energy came out at 2.66 eV at a charge of 0 and 8.06 eV at −1. Counted from the valence-band top, the runs put the level (+1/−1) at 5.58 eV.", "F₂ and O₂ are taken as no richer than at 1000 K and 1 bar, and all else is at 0 K. With the Fermi level less than 3.10 eV above the valence-band top its energy is below zero, so it would form until it had pushed the Fermi level back.", "Only the nearest neighbours are listed, so longer bonds may be left out. HSE06 often makes so wide a gap too narrow, by a few tenths of an eV or, in the widest, by over 2 eV, so levels may lie further from one edge or both than is given, and one just inside the true gap may be missed. The edges' error also passes into the formation energies of charged states, and of those with a shallow or localised carrier."]}, "run_times": {"this_property": ["Our DFT code, r²SCAN single point (11 atoms, 75 k-points): 9 s on 4 vCPUs (AMD EPYC).", "Our DFT code, HSE06 single point with band energies (11 atoms, 36 k-points, bands at 3 k-points): 34 s on 16 vCPUs (AMD EPYC).", "Our DFT code, r²SCAN single point with band energies (11 atoms, 144 k-points, bands at 4 k-points): 11 s on 4 vCPUs (AMD EPYC).", "Our DFT code, r²SCAN DFPT Γ-point phonons, permittivity and Born charges with their ground state (11 atoms, 75 k-points, further k-points of its own for the field's response): 24 s on 16 vCPUs (AMD EPYC).", "pydefect, finite-size charge corrections, 13 runs: 2 to 3 s each on 4 vCPUs (AMD EPYC), summing to 28 s.", "Its runs, timed or not, include those on the perfect crystal, and any on an element, but not those behind its hull of competing phases."]}}